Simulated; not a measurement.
{"formula": "RuSe2", "space_group": "Pa-3", "property": "phonon spectrum", "method": {"name": "harmonic phonons by finite displacements in r²SCAN", "program": "The DFT code for the forces and phonopy 4.13 for the interpolation, with our own scripts for the force constants and sums", "known_error": "In our tests of r²SCAN on insulators without moments, the highest optical frequency at Γ, without any longitudinal shift, was typically 1.3% from the measured one (91 crystals) and the entropy at 298 K 1.2% (62), with nine in ten within about 6 and 4%, but one soft polar mode was 30% too low."}, "notes": ["The force constants are from frozen waves at 4 distinct wavevectors, on a superlattice that is at least 11 Å across.", "The LO–TO splitting is from Born charges and ε∞ found by perturbation theory with r²SCAN.", "The optical frequencies at Γ are without the shift of the longitudinal modes.", "The sums over the modes are given whether or not the crystal survives to each temperature, and leave out anharmonicity and thermal expansion.", "An instability between the calculated wavevectors could be missed, as could a weak one to a uniform strain.", "The Debye temperature is that of a Debye spectrum with the same mean frequency, and can lie far from the usual one, which rests on the sound waves.", "The dispersion's lines are in the reciprocal axes of the conventional cell, and run from Γ up to the wave that doubles the primitive cell. A point with * is interpolated, which is least sure for the lowest branches, and can make a real mode imaginary. At ζ = 0 the longitudinal modes have their shift for that direction."], "structure": {"cell": {"a": 5.971}, "sites": [["Ru", "4a", 0, 0, 0], ["Se", "8c", 0.3803, 0.3803, 0.3803]], "relaxed_in": "r²SCAN", "starting_structure": "a measured one from the Crystallography Open Database"}, "values": {"has_imaginary_modes": false, "highest_frequency_cm-1": 304, "optical_frequencies_at_gamma_cm-1": [139, 140, 140, 140, 159, 159, 195, 195, 195, 210, 210, 211, 213, 213, 213, 224, 228, 228, 228, 234, 234, 234, 236, 236, 236, 248, 248, 257, 257, 257, 276, 276, 276], "highest_longitudinal_frequency_at_gamma_cm-1": 304, "frequencies_at_zone_boundary_cm-1": {"X": [86, 86, 89, 89, 156, 156, 171, 171, 173, 173, 178, 178, 185, 185, 189, 189, 217, 217, 222, 222, 231, 231, 231, 231, 246, 246, 247, 247, 258, 258, 260, 260, 267, 267, 281, 281], "M": [122, 122, 122, 122, 147, 147, 147, 147, 169, 169, 169, 169, 191, 191, 191, 191, 214, 214, 214, 214, 234, 234, 234, 234, 249, 249, 249, 249, 266, 266, 266, 266, 273, 273, 273, 273], "R": [143, 143, 143, 143, 151, 151, 151, 151, 152, 152, 152, 152, 199, 199, 199, 199, 205, 205, 205, 205, 239, 239, 239, 239, 256, 256, 256, 256, 257, 257, 257, 257, 279, 279, 279, 279]}, "dispersion_cm-1": {"(ζ, 0, 0)": {"ζ = 0": [0, 0, 0, 139, 140, 140, 140, 159, 159, 195, 195, 198, 210, 210, 211, 213, 213, 213, 224, 228, 228, 228, 234, 234, 236, 236, 236, 236, 248, 248, 257, 257, 257, 276, 276, 304], "ζ = 1/4*": [45, 45, 87, 124, 128, 148, 155, 158, 166, 186, 187, 188, 196, 205, 206, 208, 215, 217, 218, 219, 223, 231, 233, 237, 240, 242, 245, 248, 249, 251, 257, 261, 264, 272, 273, 297], "ζ = 1/2": [86, 86, 89, 89, 156, 156, 171, 171, 173, 173, 178, 178, 185, 185, 189, 189, 217, 217, 222, 222, 231, 231, 231, 231, 246, 246, 247, 247, 258, 258, 260, 260, 267, 267, 281, 281]}, "(ζ, ζ, 0)": {"ζ = 0": [0, 0, 0, 139, 140, 140, 140, 159, 159, 195, 195, 198, 210, 210, 211, 213, 213, 213, 224, 228, 228, 228, 234, 234, 236, 236, 236, 236, 248, 248, 257, 257, 257, 276, 276, 304], "ζ = 1/4*": [64, 81, 108, 131, 132, 142, 147, 159, 170, 178, 180, 183, 183, 198, 202, 204, 215, 215, 220, 226, 227, 230, 233, 238, 239, 243, 249, 250, 255, 256, 261, 262, 265, 268, 272, 294], "ζ = 1/2": [122, 122, 122, 122, 147, 147, 147, 147, 169, 169, 169, 169, 191, 191, 191, 191, 214, 214, 214, 214, 234, 234, 234, 234, 249, 249, 249, 249, 266, 266, 266, 266, 273, 273, 273, 273]}, "(ζ, ζ, ζ)": {"ζ = 0": [0, 0, 0, 139, 140, 140, 140, 159, 159, 195, 195, 198, 210, 210, 211, 213, 213, 213, 224, 228, 228, 228, 234, 234, 236, 236, 236, 236, 248, 248, 257, 257, 257, 276, 276, 304], "ζ = 1/4*": [91, 91, 124, 131, 147, 148, 148, 155, 155, 171, 175, 175, 187, 192, 192, 206, 212, 212, 218, 218, 229, 235, 240, 240, 245, 245, 250, 256, 256, 258, 264, 264, 266, 266, 268, 291], "ζ = 1/2": [143, 143, 143, 143, 151, 151, 151, 151, 152, 152, 152, 152, 199, 199, 199, 199, 205, 205, 205, 205, 239, 239, 239, 239, 256, 256, 256, 256, 257, 257, 257, 257, 279, 279, 279, 279]}}, "density_of_states": {"bin_width_cm-1": 20, "percent_of_modes": [0, 0, 1, 1, 2, 3, 5, 9, 11, 10, 11, 13, 17, 15, 2, 0]}, "mean_frequency_cm-1": 206, "mean_frequency_by_element_cm-1": {"Ru": 206, "Se": 206}, "debye_temperature_of_the_mean_frequency_K": 395, "widest_gap_cm-1": 0, "zero_point_energy_meV_per_atom": 38.3, "vibrational_free_energy_meV_per_atom": {"50 K": 38, "100 K": 36, "200 K": 23, "298 K": 0, "600 K": -114, "1000 K": -325}, "vibrational_entropy_J_per_K_mol_atoms": {"50 K": 1.2, "100 K": 6.6, "200 K": 18.5, "298 K": 27.2, "600 K": 43.9, "1000 K": 56.5}, "isochoric_heat_capacity_J_per_K_mol_atoms": {"50 K": 3.5, "100 K": 12.8, "200 K": 20.7, "298 K": 22.9, "600 K": 24.4, "1000 K": 24.7}, "isochoric_specific_heat_at_298_K_J_per_g_K": 0.265, "mean_on_site_force_constant_N_per_m": {"Ru": 270, "Se": 210}, "rms_displacement_along_one_axis_at_298_K_Å": {"Ru": 0.052, "Se": 0.057}, "rms_displacement_along_one_axis_at_0_K_Å": {"Ru": 0.03, "Se": 0.034}}, "measured": ["The measured heat capacity is 23.32 J/(K·mol of atoms), at 298 K, by adiabatic calorimetry (Tyurin et al., Inorganic Materials, 2023).", "The measured standard entropy is 26.87 J/(K·mol of atoms), at 298 K, by adiabatic calorimetry (Tyurin et al., Inorganic Materials, 2023).", "A measured heat capacity is at constant pressure, and so tends to lie above one at constant volume. It also includes any share of the spins and of the conduction electrons.", "A measured entropy includes any share of the spins and of the conduction electrons, and what expansion adds, which a value at a fixed volume leaves out.", "Measured: heat capacity 69.9 J/(mol K) (298.15 K, adiabatic calorimetry).", "Measured: heat capacity 69.87 J/(mol K), or 23.29 J/(K·mol of atoms) (298 K).", "Measured: standard entropy 80.61 J/(mol K) (powder, 298.15 K, adiabatic calorimetry).", "Measured: standard entropy 80.61 J/(mol K), or 26.87 J/(K·mol of atoms) (powder, 298.15 K, adiabatic calorimetry).", "Measured: standard entropy 81.6 J/(mol K) (pyrite type, 298 K)."], "ground_state": {"method": "r²SCAN", "program": "dft", "energy_above_hull_meV_per_atom": 0, "magnetic_order": "none"}, "notes_on_the_results": {"notes": ["The zone's boundary is listed only where a wave doubles the cell. The softest mode there has 63% of its kinetic energy on Se and 37% on Ru, and moves the atoms mostly across the wavevector.", "The spectrum has no gap wider than 6 cm⁻¹.", "The remaining notes are on the crystal's structure and ground state.", "At its size, the gap in r²SCAN is typically 20 to 40% too narrow, by our tests, and can be under half the real one."]}, "run_times": {"this_property": ["r²SCAN single point (12 atoms, 256 k-points): 25 s on 4 vCPUs (AMD EPYC).", "r²SCAN single point, 16 runs: from 29 s (12 atoms, 256 k-points) to 84 s (24 atoms, 128 k-points) on 16 vCPUs (AMD EPYC), summing to 17 min.", "r²SCAN DFPT permittivity and Born charges with their ground state (12 atoms, 108 k-points, further k-points of its own for the field's response): 21 s on 16 vCPUs (AMD EPYC).", "phonopy, phonon spectrum and thermal properties from given force constants (12 atoms): 2 s on 4 vCPUs (Intel Xeon).", "phonopy, phonon density of states from given force constants (12 atoms): 2 s on 4 vCPUs (Intel Xeon).", "phonopy, phonon dispersion from given force constants (12 atoms): 1 s on 4 vCPUs (Intel Xeon).", "Together these used 4.7 vCPU-hours."]}}